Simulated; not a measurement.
{"formula": "TaMoSe2S2", "space_group": "P-6m2", "property": "electric field gradients and quadrupole couplings", "method": {"name": "r²SCAN+rVV10", "program": "dft", "known_error": "In our tests on 74 crystals, none a known magnet or with a U, 83 quadrupole couplings lay typically 10% from the measured ones, but small ones can be far off, and in four salts with nearly degenerate d orbitals Fe's Mössbauer splittings were mostly 1.6 to 3 times too large."}, "notes": ["The gradients are for atoms at rest. Vzz is the tensor's principal value of largest size. A coupling is the size of eQVzz/h, for the isotope's tabulated quadrupole moment Q (Stone, IAEA, INDC(NDS)-0833, 2021).", "Spin–orbit coupling is left out, which can move the gradients at and beside Ta. In our tests it moved some heavy elements' by next to nothing, and Bi's in Bi₂Se₃ by over half.", "The gradients are those of the magnetic state, whose order, uneven filling of the orbitals or slight distortion can give a site a gradient or an asymmetry that the structure's symmetry forbids. Where it makes a site's atoms differ, the largest is given. An NQR line leaves out the hyperfine field of that order, which would split it."], "caution": "Some of these results are doubtful; see the notes after them.", "values": {"sites": {"Ta": {"Vzz_1e21_V_per_m2": -15.9, "asymmetry": 0.0, "isotope": "181Ta", "quadrupole_coupling_size_MHz": 1221, "highest_NQR_line_MHz": 262}, "Mo": {"Vzz_1e21_V_per_m2": -7.08, "asymmetry": 0.0, "isotope": "95Mo", "quadrupole_coupling_size_MHz": 3.76, "highest_NQR_line_MHz": 1.13}, "Se": {"Vzz_1e21_V_per_m2": -10.3, "asymmetry": 0.0}, "S": {"Vzz_1e21_V_per_m2": -3.18, "asymmetry": 0.0, "Vzz_axis": "along c", "isotope": "33S", "quadrupole_coupling_size_MHz": 5.33, "highest_NQR_line_MHz": 2.67}}}, "structure": {"cell": {"a": 3.316, "c": 12.674}, "sites": [["Ta", "1a", 0, 0, 0], ["Mo", "1d", "1/3", "2/3", 0.5], ["Se", "2g", 0, 0, 0.3697], ["S", "2h", "1/3", "2/3", 0.123]], "relaxed_in": "r²SCAN+rVV10", "starting_structure": "a calculated one, made by putting other elements into a structure from the Materials Project or the Crystallography Open Database and relaxing it with the learned potential PET-OMat"}, "ground_state": {"method": "r²SCAN+rVV10", "program": "dft", "energy_above_hull_meV_per_atom": 0, "magnetic_order": "ferromagnetic", "kind_of_order_is_decided_in_this_method": false}, "notes_on_the_results": {"notes": ["By Löwdin's projections, S's p orbital along the axis of Vzz holds 1.56 electrons, and the two across it 1.45 each on average. These counts move charge from anions to cations, so they compare only between sites with like neighbours, and to about 0.03 electron. In our tests an imbalance of under 0.2 electron followed the gradient poorly.", "At Ta, Mo and Se, a coarser mesh of k-points may change the gradient by up to a quarter, or by 0.04 × 10²¹ V/m² where it is small.", "The remaining notes are on the crystal's structure and ground state.", "The magnetic order is undecided, since the lowest states are too close to rank with confidence. DFT often gives a metal weak moments that the real one lacks, so this one's may not be real.", "The moments vanish in a run with spin–orbit coupling, so the magnetic order that is given may exist only without it."]}, "run_times": {"this_property": ["r²SCAN+rVV10 single point with electric field gradients, 2 runs (6 atoms, spin-polarised): 40 s (1,805 k-points) and 69 s (4,375 k-points) on 16 vCPUs (AMD EPYC).", "r²SCAN+rVV10 single point (6 atoms, 900 k-points, spin-polarised): 91 s on 4 vCPUs (AMD EPYC).", "Together these used 35 vCPU-minutes."]}}